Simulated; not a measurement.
{"formula": "HfZrTiNi2Pd2As4", "space_group": "Pm", "property": "band gap", "method": {"name": "HSE06, without phonons or spin–orbit coupling, but for the values that name the coupling", "program": "dft", "known_error": "In our tests HSE06 closed several narrow gaps, of up to 0.3 eV, and an optical one of 0.75 eV. A zero can also be false where the real crystal has a lower symmetry."}, "structure": {"cell": {"a": 6.457, "b": 3.811, "c": 7.468, "beta": 90.85}, "sites": [["Hf", "1a", 0, 0, 0], ["Zr", "1b", 0.4419, 0.5, 0.5039], ["Ti", "1b", 0.9338, 0.5, 0.6275], ["Ni", "1a", 0.1014, 0, 0.3718], ["Ni", "1a", 0.6235, 0, 0.7564], ["Pd", "1b", 0.3186, 0.5, 0.8831], ["Pd", "1b", 0.8348, 0.5, 0.2487], ["As", "1a", 0.2135, 0, 0.6768], ["As", "1a", 0.7295, 0, 0.4505], ["As", "1b", 0.2318, 0.5, 0.2041], ["As", "1b", 0.7121, 0.5, 0.922]], "relaxed_in": "r²SCAN", "starting_structure": "a calculated one from the Open Quantum Materials Database"}, "values": {"band_gap_eV": 0.0, "band_gap_with_spin_orbit_eV": 0.0}, "ground_state": {"method": "r²SCAN", "program": "dft", "energy_above_hull_meV_per_atom": 30, "band_gap_eV": 0.0, "band_gap_with_spin_orbit_eV": 0.0, "magnetic_order": "none"}, "notes_on_the_results": {"notes": ["The valence and conduction bands overlap, by at least 0.53 eV.", "When HSE06 is made self-consistent with spin–orbit coupling, any gap is still under 0.05 eV."]}, "run_times": {"this_property": ["HSE06 single point with band energies (11 atoms, 105 k-points, bands at 15 k-points): 50 s on 16 vCPUs (Intel Xeon).", "HSE06+SOC single point with band energies (11 atoms, 105 k-points, bands at 3 k-points): 3.6 min on 32 vCPUs (AMD EPYC).", "Together these used 2.1 vCPU-hours."]}}